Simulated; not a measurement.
{"conductor": "Ir (fcc)", "boundary": "Σ89 (850)[001] symmetric tilt boundary", "disorientation_deg": 26.0, "series": ["The resistance of grain boundaries in Ir (fcc): symmetric tilt about [001]", "The resistance of the Σ89 (850)[001] symmetric tilt boundary in cubic conductors"], "method": "Landauer transmission at zero bias between two semi-infinite perfect crystals, from plane-wave PAW DFT in our DFT code, in r²SCAN, PBEsol, LAK (the meta-GGA of Lebeda, Aschebrock and Kümmel) and PBEsol+SOC (with spin–orbit coupling), all on one structure. The junction's potential comes from a slab of 249 atoms, with about 15 Å or more of each crystal, k-points that span 38 Å or more, a Gaussian smearing of 0.1 eV and no search for lower electronic states. Each crystal's potential comes from a bulk run of its own. The plane waves fade out smoothly around 570 eV in r²SCAN, 330 eV in PBEsol, 570 eV in LAK and 330 eV in PBEsol+SOC. The conductance per area, G, is averaged over the electrons' energies at 300 K, with the atoms at rest, and is summed over 261 inequivalent k-points in r²SCAN, which the program refined. With G₁ and G₂ the perfect crystals' ballistic conductances, the specific resistance is 1/G − (1/G₁ + 1/G₂)/2, a formula that takes the arriving electrons' directions to be randomised. 1 fΩ m² is 10⁻¹⁵ Ω m². In r²SCAN, PBEsol, LAK and PBEsol+SOC we left out the program's second self-consistent run, at 300 K and on refined k-points.", "structure_found_by": "The clean boundary is flat, ordered and at 0 K. 1,413 trials on interatomic potentials, ranked by the learned potential PET-MAD, proposed its forms. r²SCAN relaxed the best in a periodic bicrystal, whose boundaries are about 15 Å apart, and this is the lowest that ended soundly, or the simplest that ties with it. It was then set between two perfect crystals at r²SCAN's lattice, which were held at the offset of that bicrystal's grains, and r²SCAN relaxed the 21 Å between them again, in a slab with about 7 Å or more of each.", "tests": "On 15 ordered grain boundaries in 11 conductors, 25 Å of each crystal in the slab changed the resistance by at most 0.5%. Relaxing a region about 10 Å thicker around each of those boundaries changed its resistance by at most 2%. As a second code, SIESTA with TBtrans repeated 200 of our smaller ordered boundaries in PBEsol, on the same structures and by the same formula. Of those, 95 had a guest, and 183 were drawn at random. It gave no result on 2 more. Our DFT code's whole resistance differed from SIESTA's by a median 1.3%, and by at most 20%.", "lab_check": "This method missed its lab check. As a share of what measured polycrystals show for each boundary crossed, which is itself uncertain by up to twofold, the median resistance of clean coincidence boundaries was about 90% in Al, 20% in Cu and 20% in Ni. Against less certain measurements it was about 50% in Au and 80% in Mo. Aluminium's coherent twin resisted 9 times as much as in its one measurement, in each of two programs. Earlier studies by this method missed too, as real boundaries in bulk metals resisted more than the calculated ones.", "doubts": ["Some of these results are doubtful; see the notes after them."], "results": {"r²SCAN": {"specific_resistance_fOhm_m2": 0.507, "conductance_per_fOhm_m2": 1.004, "perfect_crystal's_ballistic_conductance_per_fOhm_m2": 2.04, "percent_of_channels_reflected": 50.8, "program's_estimate_of_the_k_sum's_error_in_the_conductance_percent": 0.8}, "PBEsol": {"specific_resistance_fOhm_m2": 0.5, "conductance_per_fOhm_m2": 1.014, "perfect_crystal's_ballistic_conductance_per_fOhm_m2": 2.05, "percent_of_channels_reflected": 50.7, "program's_estimate_of_the_k_sum's_error_in_the_conductance_percent": 0.9}, "LAK": {"specific_resistance_fOhm_m2": 0.531, "conductance_per_fOhm_m2": 0.9737, "perfect_crystal's_ballistic_conductance_per_fOhm_m2": 2.01, "percent_of_channels_reflected": 51.7, "program's_estimate_of_the_k_sum's_error_in_the_conductance_percent": 0.8}, "PBEsol+SOC": {"specific_resistance_fOhm_m2": 0.536, "conductance_per_fOhm_m2": 0.9525, "perfect_crystal's_ballistic_conductance_per_fOhm_m2": 1.95, "percent_of_channels_reflected": 51.1, "program's_estimate_of_the_k_sum's_error_in_the_conductance_percent": 1.0}}, "range_across_methods_as_percent_of_their_mean": 7.1, "resistivity_that_one_such_boundary_across_a_line_every_10_nm_would_add_uOhm_cm": {"r²SCAN": 5.07, "PBEsol": 5.0, "LAK": 5.31, "PBEsol+SOC": 5.36}, "copper_calculated_likewise": {"boundary": "Σ89 (850)[001] symmetric tilt boundary", "specific_resistance_fOhm_m2": {"r²SCAN": 0.128, "PBEsol": 0.126, "LAK": 0.132}, "this_boundary's_over_that": {"r²SCAN": 4.0, "PBEsol": 4.0, "LAK": 4.0}}, "the_boundary": {"about": "In r²SCAN, for the clean boundary in the periodic bicrystal. A bond joins atoms within 3.28 Å. An atom is disturbed if its neighbours lie, as a root mean square, over a tenth of the shortest bond from their places in either grain.", "lattice_constants_A": [3.845, 3.845, 3.845], "energy_J_m2": 2.013, "excess_volume_A3_per_A2": 0.41, "repeat's_area_A2": 69.7, "the_boundary's_plane_is": "no mirror or glide plane", "disturbed_atoms_per_nm2": 30.1, "net_bonds_missing_per_nm2": 18.6, "shortest_distances_A": {"bicrystal": {"Ir–Ir": 2.38}, "bulk": {"Ir–Ir": 2.72}}}, "its_electrons": {"method": "r²SCAN", "percent_reflected_at_0.15_eV_below_the_Fermi_level_at_it_and_0.15_eV_above": [52, 51, 50], "least_and_most_Bader_charge_e": {"between_the_crystals": {"Ir": [-0.05, 0.04]}, "in_the_lower_crystal": {"Ir": 0.0}}}, "structure": {"repeat_in_the_plane_A": [[3.845, 0.0, 0.0], [-1.9225, 18.1367, 0.0]], "lower_crystal": {"fills_the_heights_below_A": 4.434, "vectors_A": [[-3.845, 0.0, 0.0], [-1.9225, -18.1367, 0.0], [1.9225, 6.9286, 0.2038]], "atoms_A": [["Ir", -0.961, 13.182, 7.389]]}, "atoms_between_A": [["Ir", 0.961, 6.863, 4.542], ["Ir", -0.961, 13.791, 4.739], ["Ir", 2.884, 2.592, 4.933], ["Ir", 0.961, 9.508, 5.149], ["Ir", -0.961, 16.448, 5.339], ["Ir", 2.884, 5.233, 5.576], ["Ir", 0.961, 12.154, 5.759], ["Ir", 0.961, 0.96, 5.962], ["Ir", 2.884, 7.883, 6.172], ["Ir", 0.961, 14.813, 6.35], ["Ir", 0.961, 3.605, 6.581], ["Ir", -0.961, 10.524, 6.778], ["Ir", 0.961, 17.463, 6.975], ["Ir", 0.961, 6.257, 7.186], ["Ir", -0.961, 13.176, 7.37], ["Ir", 2.884, 1.982, 7.56], ["Ir", 0.961, 8.89, 7.82], ["Ir", -0.961, 15.829, 7.985], ["Ir", 2.884, 4.62, 8.237], ["Ir", 0.961, 11.538, 8.416], ["Ir", 0.961, 0.359, 8.608], ["Ir", 2.884, 7.262, 8.825], ["Ir", 0.961, 14.204, 8.977], ["Ir", 0.961, 2.994, 9.229], ["Ir", -0.961, 9.902, 9.441], ["Ir", 0.961, 16.864, 9.635], ["Ir", 0.961, 5.635, 9.847], ["Ir", -0.961, 12.566, 10.009], ["Ir", 2.884, 1.407, 10.212], ["Ir", 0.961, 8.267, 10.483], ["Ir", -0.961, 15.224, 10.61], ["Ir", 2.884, 4.006, 10.878], ["Ir", 0.961, 10.913, 11.056], ["Ir", -0.961, 17.891, 11.222], ["Ir", 2.884, 6.648, 11.485], ["Ir", 0.961, 13.625, 11.584], ["Ir", 0.961, 2.408, 11.965], ["Ir", -0.961, 9.288, 12.136], ["Ir", 0.961, 16.247, 12.277], ["Ir", 0.961, 4.985, 12.515], ["Ir", -0.961, 11.943, 12.631], ["Ir", 2.884, 0.751, 12.737], ["Ir", 0.961, 7.692, 13.168], ["Ir", -0.961, 14.656, 13.287], ["Ir", 0.961, 10.307, 13.79], ["Ir", -0.961, 17.222, 13.884], ["Ir", 2.884, 5.976, 13.979], ["Ir", 0.961, 12.956, 14.044], ["Ir", 2.884, 3.089, 14.103], ["Ir", 2.884, 8.618, 14.873], ["Ir", 0.961, 15.665, 15.079], ["Ir", 2.884, 0.365, 15.152], ["Ir", -0.961, 11.458, 15.244], ["Ir", 0.961, 4.686, 15.263], ["Ir", 0.961, 2.117, 15.883], ["Ir", 0.961, 13.304, 16.394], ["Ir", 2.884, 6.387, 16.422], ["Ir", -0.961, 17.552, 16.601], ["Ir", 0.961, 10.632, 16.838], ["Ir", 2.884, 3.732, 16.905], ["Ir", -0.961, 14.95, 17.149], ["Ir", 0.961, 8.042, 17.239], ["Ir", 2.884, 1.083, 17.6], ["Ir", -0.961, 12.244, 17.829], ["Ir", 0.961, 5.368, 17.948], ["Ir", 0.961, 16.55, 18.198], ["Ir", -0.961, 9.617, 18.402], ["Ir", 0.961, 2.7, 18.573], ["Ir", 0.961, 13.943, 18.887], ["Ir", 2.884, 7.024, 18.978], ["Ir", 0.961, 0.069, 19.226], ["Ir", 0.961, 11.262, 19.437], ["Ir", 2.884, 4.353, 19.562], ["Ir", -0.961, 15.55, 19.849], ["Ir", 0.961, 8.612, 20.013], ["Ir", 2.884, 1.702, 20.24], ["Ir", -0.961, 12.9, 20.463], ["Ir", 0.961, 5.985, 20.598], ["Ir", 0.961, 17.185, 20.827], ["Ir", -0.961, 10.234, 21.045], ["Ir", 0.961, 3.323, 21.217], ["Ir", 0.961, 14.537, 21.498], ["Ir", 2.884, 7.593, 21.659], ["Ir", 0.961, 0.685, 21.866], ["Ir", 0.961, 11.877, 22.077], ["Ir", 2.884, 4.952, 22.243], ["Ir", -0.961, 16.168, 22.478], ["Ir", 0.961, 9.219, 22.671], ["Ir", 2.884, 2.311, 22.885], ["Ir", -0.961, 13.511, 23.1], ["Ir", 0.961, 6.579, 23.279], ["Ir", 0.961, 17.795, 23.481], ["Ir", -0.961, 10.856, 23.687], ["Ir", 0.961, 3.939, 23.883], ["Ir", 0.961, 15.147, 24.113], ["Ir", 2.884, 8.21, 24.299], ["Ir", 0.961, 1.293, 24.51], ["Ir", 0.961, 12.491, 24.726], ["Ir", 2.884, 5.567, 24.911], ["Ir", -0.961, 16.779, 25.118], ["Ir", 0.961, 9.842, 25.316]], "upper_crystal": {"fills_the_heights_above_A": 25.424, "vectors_A": [[3.845, 0.0, 0.0], [1.9225, 18.1367, 0.0], [-1.9225, -6.9286, 0.2038]], "atoms_A": [["Ir", 2.884, 4.955, 22.266]]}}, "notes_on_the_results": {"doubts": ["In the transmission's longer slab r²SCAN leaves a force of 0.11 eV/Å on a relaxed atom."]}, "run_times": ["r²SCAN relaxation between two leads, in our DFT code (169 atoms): 34 s on one H100.", "r²SCAN transmission in our DFT code (249 atoms): 522 s on one H100.", "PBEsol transmission in our DFT code (249 atoms): 531 s on one H100.", "LAK transmission in our DFT code (249 atoms): 547 s on one H100.", "PBEsol+SOC transmission in our DFT code (249 atoms): 2,866 s on one H100."]}